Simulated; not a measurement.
{"formula": "Ba2SiO4", "space_group": "Pnma", "property": "an insulator's band gap by Slater's half-occupation idea, a semilocal stand-in for GW", "method": {"name": "the DFT-1/2 method, starting from the crystal as relaxed in r²SCAN", "program": "VASP 6.6.1; Quantum ESPRESSO 7.5 for the free atoms' tabulated potentials", "run_in": "PBEsol-1/2", "in_general": "Ferreira, Marques and Teles's method (2008) adds to PBEsol the change in an atom's potential on losing half an electron, cut off to give the widest gap. It is self-consistent, without spin–orbit coupling. Quantum ESPRESSO's atomic code gives that change in the potential, and VASP the levels. Our own scripts trim the change, add it to the PAW data, choose the shells and radii, and find the band edges.", "caveats": ["Its base functional and its rule for d shells were kept here partly because the alternatives overshot measured gaps further, and this crystal may have been among those compared."]}, "values": {"band_gap_in_PBEsol-1/2_in_eV": 7.44, "excess_of_the_least_direct_gap_over_the_band_gap_in_PBEsol-1/2_in_eV": 0.05}, "structure": {"cell": {"a": 7.521, "b": 5.802, "c": 10.257}, "sites": [["Ba", "4c", 0.0086, 0.25, 0.1943], ["Ba", "4c", 0.3389, 0.25, 0.9155], ["Si", "4c", 0.272, 0.25, 0.5794], ["O", "4c", 0.194, 0.25, 0.4291], ["O", "4c", 0.4886, 0.25, 0.584], ["O", "8d", 0.1929, 0.0189, 0.6499]], "relaxed_in": "r²SCAN", "starting_structure": "a calculated one from the Materials Project"}, "notes_on_the_results": {"notes": ["Band gap in PBEsol-1/2, by VASP, on the structure that r²SCAN gave: 7.44 eV, indirect, from a point near k = (0, 0.29, 0) to Γ. The least direct gap is 7.50 eV, at Γ. Here k is in the reciprocal axes of the conventional cell.", "In plain PBEsol, the valence top's projection on the atoms' orbitals is 97% O p. Half an electron was taken from O 2p.", "The radius was scanned on a coarser k-mesh, where plain PBEsol gives a gap of 4.77 eV. With O 2p's potential cut off at 1.24, 1.45 and 1.70 Å, the gap is 6.98, 7.44 and 7.39 eV, so 1.54 Å was taken, at the peak of a curve through those.", "With the correction, the projection is 97% O p at the valence top, and 44% O s, 26% Ba s and 11% Ba d at the conduction bottom. Only 26% of the bottom projects on the atoms' orbitals, so much of it lies outside their spheres, which those shares don't show.", "Band gap in r²SCAN itself, by our DFT code in the ground state: 5.40 eV, direct, at Γ."]}, "run_times": {"this_calculation": ["VASP, PBEsol-1/2 ground state and band-edge search, with the coarser runs that choose the correction (28 atoms, 24 k-points): 9.1 min on 16 vCPUs (Intel Xeon)."]}}